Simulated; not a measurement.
{"material": "amorphous Ga₀.₆Y₀.₄O₁.₂₉N₀.₁₄ on 4H-SiC", "family": "amorphous insulators on GaN and silicon carbide", "design": {"channel": "4H-SiC", "host": "Ga", "guest": "Y", "share": 0.4, "nitrogen": 0.1}, "what": "one periodic stack of amorphous Ga₀.₆Y₀.₄O₁.₂₉N₀.₁₄ and 4H-SiC(0001), with two interfaces", "formula": "Ga27Y18C120H24N7O69Si120", "method": "Quenched from the melt with the learned potential PET-MAD, and partly relaxed in r²SCAN with the channel's inner planes held. The barriers use this stack's line-up, HSE06 edges for the channel, and dielectric-dependent PBE0 edges for the vibrating glass. The channel is two mirrored halves, whose backs are capped with hydrogen and face each other across a gap.", "check_against_measurements": {"summary": "Barriers for holes were compared with 18 photoemission values from three groups, mostly of simple oxides on GaN. A change of insulator within one group's values was 0.63 eV off, against 1.03 eV for predicting no change, but among the metal oxides alone it was hardly better than predicting no change. Barriers for electrons failed the same check (1.6 eV off, no better than no change), and oxynitrides, the interface's own dipole and the other properties are unchecked.", "properties": {"barrier for holes": {"bar": "missed, with an error in a change of 0.63 eV, where 0.5 was allowed and predicting no change gives 1.03", "least_change_taken_as_resolved": "0.65 eV"}}, "failed": {"barrier for electrons": "an error in a change of 1.63 eV, against a bar of 0.50 and 1.60 for predicting no change"}}, "known_limit": "Against 12 measured cases on GaN and SiC, ten of this method's conduction edges were within about 0.8 eV, as often high as low. MgO's was about 3 eV too low, and that of an oxide of Al and Ti 1.5 eV too high. So a change in the barrier for electrons between insulators was no better than predicting none.", "caveats": ["By our own rule, a cell is partly crystallised if its cations' strongest Bragg peak is over half a perfect crystal's. Glassy ones have 0.15 to 0.4 of it, and some lie between.", "The hybrid's gaps of these glasses can miss those of real films by about 2 eV either way. Silica's is 9.9 eV against a measured 8.9 (Afanas'ev and Stesmans, 2000), and MgO's barriers on GaN are 2.3 eV for holes and 0.1 for electrons, against a measured 1.2 and 2.8 (Supardan and colleagues, 2019)."], "quench_ps": 13.8, "partly_crystallised": false, "strongest_bragg_peak_of_the_cations": 0.189, "barriers_ev": {"electrons": -0.146, "holes": 1.819}, "r2scan_gap_at_one_k_point_ev": 2.557, "largest_force_left_ev_angstrom": 0.075, "structure_from_learned_potential": {"lattice_angstrom": [[9.228, 5.328, 0.0], [-9.228, 5.328, 0.0], [0.0, 0.0, 46.244]], "sites_fractional": [["Si", 0.9978, 0.5031, 0.5909], ["Si", 0.162, 0.836, 0.5915], ["Si", 0.9978, 0.0051, 0.5931], ["Si", 0.1606, 0.3366, 0.5919], ["Si", 0.3286, 0.6707, 0.5918], ["Si", 0.3316, 0.1717, 0.5945], ["Si", 0.4953, 0.5053, 0.5944], ["Si", 0.6644, 0.8406, 0.5916], ["Si", 0.4932, 0.9999, 0.5938], ["Si", 0.6655, 0.3359, 0.5946], ["Si", 0.8247, 0.668, 0.5949], ["Si", 0.8304, 0.1673, 0.5913], ["C", 0.1633, 0.67, 0.5781], ["C", 0.3302, 0.0034, 0.5796], ["C", 0.165, 0.1705, 0.5792], ["C", 0.3302, 0.503, 0.5794], ["C", 0.4959, 0.8369, 0.5787], ["C", 0.5004, 0.3391, 0.5811], ["C", 0.6618, 0.6693, 0.5799], ["C", 0.833, 0.0032, 0.578], ["C", 0.6613, 0.168, 0.58], ["C", 0.8293, 0.5026, 0.5799], ["C", 0.9937, 0.8347, 0.5799], ["C", 0.9962, 0.3365, 0.5781], ["Si", 0.1662, 0.6672, 0.5377], ["Si", 0.333, 0.0008, 0.5386], ["Si", 0.1664, 0.167, 0.5385], ["Si", 0.3334, 0.5004, 0.5383], ["Si", 0.4993, 0.8342, 0.5381], ["Si", 0.5004, 0.3347, 0.5391], ["Si", 0.6659, 0.6667, 0.5387], ["Si", 0.8337, 0.0004, 0.5378], ["Si", 0.6652, 0.1669, 0.5386], ["Si", 0.8321, 0.5003, 0.5386], ["Si", 0.9984, 0.8335, 0.5386], ["Si", 0.9995, 0.3338, 0.5377], ["C", 0.1667, 0.5, 0.5247], ["C", 0.3333, 0.8333, 0.5247], ["C", 0.1667, 1.0, 0.5247], ["C", 0.3333, 0.3333, 0.5247], ["C", 0.5, 0.6667, 0.5247], ["C", 0.5, 0.1667, 0.5247], ["C", 0.6667, 0.5, 0.5247], ["C", 0.8333, 0.8333, 0.5247], ["C", 0.6667, 1.0, 0.5247], ["C", 0.8333, 0.3333, 0.5247], ["C", 0.0, 0.6667, 0.5247], ["C", 0.0, 0.1667, 0.5247], ["Si", 0.1667, 0.5, 0.4837], ["Si", 0.3333, 0.8333, 0.4837], ["Si", 0.1667, 1.0, 0.4837], ["Si", 0.3333, 0.3333, 0.4837], ["Si", 0.5, 0.6667, 0.4837], ["Si", 0.5, 0.1667, 0.4837], ["Si", 0.6667, 0.5, 0.4837], ["Si", 0.8333, 0.8333, 0.4837], ["Si", 0.6667, 1.0, 0.4837], ["Si", 0.8333, 0.3333, 0.4837], ["Si", 0.0, 0.6667, 0.4837], ["Si", 0.0, 0.1667, 0.4837], ["C", 0.1667, 0.6667, 0.4701], ["C", 0.3333, 0.0, 0.4701], ["C", 0.1667, 0.1667, 0.4701], ["C", 0.3333, 0.5, 0.4701], ["C", 0.5, 0.8333, 0.4701], ["C", 0.5, 0.3333, 0.4701], ["C", 0.6667, 0.6667, 0.4701], ["C", 0.8333, 0.0, 0.4701], ["C", 0.6667, 0.1667, 0.4701], ["C", 0.8333, 0.5, 0.4701], ["C", 0.0, 0.8333, 0.4701], ["C", 0.0, 0.3333, 0.4701], ["Si", 0.1667, 0.6667, 0.4292], ["Si", 0.3333, 0.0, 0.4292], ["Si", 0.1667, 0.1667, 0.4292], ["Si", 0.3333, 0.5, 0.4292], ["Si", 0.5, 0.8333, 0.4292], ["Si", 0.5, 0.3333, 0.4292], ["Si", 0.6667, 0.6667, 0.4292], ["Si", 0.8333, 0.0, 0.4292], ["Si", 0.6667, 0.1667, 0.4292], ["Si", 0.8333, 0.5, 0.4292], ["Si", 0.0, 0.8333, 0.4292], ["Si", 0.0, 0.3333, 0.4292], ["C", 1.0, 0.5, 0.4158], ["C", 0.1667, 0.8333, 0.4158], ["C", 0.0, 0.0, 0.4158], ["C", 0.1667, 0.3333, 0.4158], ["C", 0.3333, 0.6667, 0.4158], ["C", 0.3333, 0.1667, 0.4158], ["C", 0.5, 0.5, 0.4158], ["C", 0.6667, 0.8333, 0.4158], ["C", 0.5, 1.0, 0.4158], ["C", 0.6667, 0.3333, 0.4158], ["C", 0.8333, 0.6667, 0.4158], ["C", 0.8333, 0.1667, 0.4158], ["Si", 1.0, 0.5, 0.3748], ["Si", 0.1667, 0.8333, 0.3748], ["Si", 0.0, 0.0, 0.3748], ["Si", 0.1667, 0.3333, 0.3748], ["Si", 0.3333, 0.6667, 0.3748], ["Si", 0.3333, 0.1667, 0.3748], ["Si", 0.5, 0.5, 0.3748], ["Si", 0.6667, 0.8333, 0.3748], ["Si", 0.5, 1.0, 0.3748], ["Si", 0.6667, 0.3333, 0.3748], ["Si", 0.8333, 0.6667, 0.3748], ["Si", 0.8333, 0.1667, 0.3748], ["C", 0.1667, 0.6667, 0.3612], ["C", 0.3333, 0.0, 0.3612], ["C", 0.1667, 0.1667, 0.3612], ["C", 0.3333, 0.5, 0.3612], ["C", 0.5, 0.8333, 0.3612], ["C", 0.5, 0.3333, 0.3612], ["C", 0.6667, 0.6667, 0.3612], ["C", 0.8333, 0.0, 0.3612], ["C", 0.6667, 0.1667, 0.3612], ["C", 0.8333, 0.5, 0.3612], ["C", 0.0, 0.8333, 0.3612], ["C", 0.0, 0.3333, 0.3612], ["H", 0.1667, 0.6667, 0.338], ["H", 0.3333, 0.0, 0.338], ["H", 0.1667, 0.1667, 0.338], ["H", 0.3333, 0.5, 0.338], ["H", 0.5, 0.8333, 0.338], ["H", 0.5, 0.3333, 0.338], ["H", 0.6667, 0.6667, 0.338], ["H", 0.8333, 0.0, 0.338], ["H", 0.6667, 0.1667, 0.338], ["H", 0.8333, 0.5, 0.338], ["H", 0.0, 0.8333, 0.338], ["H", 0.0, 0.3333, 0.338], ["Si", 0.0024, 0.4978, 0.001], ["Si", 0.1679, 0.8334, 0.9983], ["Si", 0.0017, 0.9992, 0.0004], ["Si", 0.168, 0.3342, 0.003], ["Si", 0.334, 0.6642, 0.0006], ["Si", 0.3403, 0.1709, 0.999], ["Si", 0.5033, 0.5008, 0.9993], ["Si", 0.673, 0.8352, 0.9985], ["Si", 0.5024, 0.9982, 0.9986], ["Si", 0.672, 0.3344, 0.0003], ["Si", 0.8369, 0.6637, 0.9987], ["Si", 0.8375, 0.1681, 0.0001], ["C", 0.1684, 0.6672, 0.0135], ["C", 0.3367, 0.0019, 0.0119], ["C", 0.1711, 0.1662, 0.0132], ["C", 0.3377, 0.4996, 0.0144], ["C", 0.5034, 0.833, 0.0129], ["C", 0.5043, 0.3355, 0.013], ["C", 0.6698, 0.6668, 0.0123], ["C", 0.8358, 0.0003, 0.0136], ["C", 0.668, 0.1655, 0.0131], ["C", 0.8366, 0.4995, 0.0138], ["C", 0.0013, 0.8322, 0.013], ["C", 0.0011, 0.3324, 0.015], ["Si", 0.1669, 0.6672, 0.0543], ["Si", 0.334, 0.0004, 0.0537], ["Si", 0.1676, 0.1661, 0.0545], ["Si", 0.3348, 0.5004, 0.0549], ["Si", 0.5009, 0.8336, 0.054], ["Si", 0.5006, 0.3338, 0.0543], ["Si", 0.6671, 0.6669, 0.0538], ["Si", 0.8332, 0.9996, 0.0543], ["Si", 0.6666, 0.1661, 0.0542], ["Si", 0.834, 0.5002, 0.0545], ["Si", 1.0, 0.8327, 0.054], ["Si", 0.9996, 0.3331, 0.0552], ["C", 0.1667, 0.5, 0.0679], ["C", 0.3333, 0.8333, 0.0679], ["C", 0.1667, 1.0, 0.0679], ["C", 0.3333, 0.3333, 0.0679], ["C", 0.5, 0.6667, 0.0679], ["C", 0.5, 0.1667, 0.0679], ["C", 0.6667, 0.5, 0.0679], ["C", 0.8333, 0.8333, 0.0679], ["C", 0.6667, 1.0, 0.0679], ["C", 0.8333, 0.3333, 0.0679], ["C", 0.0, 0.6667, 0.0679], ["C", 0.0, 0.1667, 0.0679], ["Si", 0.1667, 0.5, 0.1089], ["Si", 0.3333, 0.8333, 0.1089], ["Si", 0.1667, 1.0, 0.1089], ["Si", 0.3333, 0.3333, 0.1089], ["Si", 0.5, 0.6667, 0.1089], ["Si", 0.5, 0.1667, 0.1089], ["Si", 0.6667, 0.5, 0.1089], ["Si", 0.8333, 0.8333, 0.1089], ["Si", 0.6667, 1.0, 0.1089], ["Si", 0.8333, 0.3333, 0.1089], ["Si", 0.0, 0.6667, 0.1089], ["Si", 0.0, 0.1667, 0.1089], ["C", 0.1667, 0.6667, 0.1225], ["C", 0.3333, 0.0, 0.1225], ["C", 0.1667, 0.1667, 0.1225], ["C", 0.3333, 0.5, 0.1225], ["C", 0.5, 0.8333, 0.1225], ["C", 0.5, 0.3333, 0.1225], ["C", 0.6667, 0.6667, 0.1225], ["C", 0.8333, 0.0, 0.1225], ["C", 0.6667, 0.1667, 0.1225], ["C", 0.8333, 0.5, 0.1225], ["C", 0.0, 0.8333, 0.1225], ["C", 0.0, 0.3333, 0.1225], ["Si", 0.1667, 0.6667, 0.1634], ["Si", 0.3333, 0.0, 0.1634], ["Si", 0.1667, 0.1667, 0.1634], ["Si", 0.3333, 0.5, 0.1634], ["Si", 0.5, 0.8333, 0.1634], ["Si", 0.5, 0.3333, 0.1634], ["Si", 0.6667, 0.6667, 0.1634], ["Si", 0.8333, 0.0, 0.1634], ["Si", 0.6667, 0.1667, 0.1634], ["Si", 0.8333, 0.5, 0.1634], ["Si", 0.0, 0.8333, 0.1634], ["Si", 0.0, 0.3333, 0.1634], ["C", 1.0, 0.5, 0.1768], ["C", 0.1667, 0.8333, 0.1768], ["C", 0.0, 0.0, 0.1768], ["C", 0.1667, 0.3333, 0.1768], ["C", 0.3333, 0.6667, 0.1768], ["C", 0.3333, 0.1667, 0.1768], ["C", 0.5, 0.5, 0.1768], ["C", 0.6667, 0.8333, 0.1768], ["C", 0.5, 1.0, 0.1768], ["C", 0.6667, 0.3333, 0.1768], ["C", 0.8333, 0.6667, 0.1768], ["C", 0.8333, 0.1667, 0.1768], ["Si", 1.0, 0.5, 0.2178], ["Si", 0.1667, 0.8333, 0.2178], ["Si", 0.0, 0.0, 0.2178], ["Si", 0.1667, 0.3333, 0.2178], ["Si", 0.3333, 0.6667, 0.2178], ["Si", 0.3333, 0.1667, 0.2178], ["Si", 0.5, 0.5, 0.2178], ["Si", 0.6667, 0.8333, 0.2178], ["Si", 0.5, 1.0, 0.2178], ["Si", 0.6667, 0.3333, 0.2178], ["Si", 0.8333, 0.6667, 0.2178], ["Si", 0.8333, 0.1667, 0.2178], ["C", 0.1667, 0.6667, 0.2314], ["C", 0.3333, 0.0, 0.2314], ["C", 0.1667, 0.1667, 0.2314], ["C", 0.3333, 0.5, 0.2314], ["C", 0.5, 0.8333, 0.2314], ["C", 0.5, 0.3333, 0.2314], ["C", 0.6667, 0.6667, 0.2314], ["C", 0.8333, 0.0, 0.2314], ["C", 0.6667, 0.1667, 0.2314], ["C", 0.8333, 0.5, 0.2314], ["C", 0.0, 0.8333, 0.2314], ["C", 0.0, 0.3333, 0.2314], ["H", 0.1667, 0.6667, 0.2546], ["H", 0.3333, 0.0, 0.2546], ["H", 0.1667, 0.1667, 0.2546], ["H", 0.3333, 0.5, 0.2546], ["H", 0.5, 0.8333, 0.2546], ["H", 0.5, 0.3333, 0.2546], ["H", 0.6667, 0.6667, 0.2546], ["H", 0.8333, 0.0, 0.2546], ["H", 0.6667, 0.1667, 0.2546], ["H", 0.8333, 0.5, 0.2546], ["H", 0.0, 0.8333, 0.2546], ["H", 0.0, 0.3333, 0.2546], ["O", 0.8303, 0.1627, 0.626], ["Y", 0.9539, 0.7066, 0.7154], ["O", 0.9246, 0.3412, 0.6753], ["Ga", 0.2789, 0.4407, 0.7088], ["O", 0.1312, 0.5947, 0.917], ["N", 0.6075, 0.3441, 0.9064], ["Y", 0.5795, 0.7257, 0.7215], ["Ga", 0.5288, 0.3447, 0.9425], ["O", 0.6747, 0.3365, 0.6316], ["Ga", 0.7669, 0.2492, 0.6502], ["Y", 0.2668, 0.9908, 0.6608], ["N", 0.6797, 0.8388, 0.9601], ["Ga", 0.1775, 0.9685, 0.8819], ["Ga", 0.1181, 0.3289, 0.7605], ["N", 0.33, 0.6494, 0.9638], ["O", 0.8104, 0.5157, 0.7534], ["O", 0.2772, 0.1149, 0.8555], ["Ga", 0.6847, 0.0161, 0.9461], ["Y", 0.7991, 0.6146, 0.7985], ["Ga", 0.9044, 0.214, 0.7043], ["N", 0.3279, 0.1757, 0.6311], ["O", 0.3105, 0.7773, 0.7925], ["O", 0.5857, 0.3151, 0.7038], ["Ga", 0.5029, 0.6775, 0.9466], ["O", 0.7745, 0.3045, 0.7988], ["Ga", 0.6574, 0.7943, 0.7932], ["O", 0.5072, 0.9906, 0.9624], ["N", 0.071, 0.4651, 0.7762], ["O", 0.6652, 0.8545, 0.6263], ["Y", 0.8755, 0.8253, 0.9322], ["O", 0.0933, 0.3007, 0.7203], ["Y", 0.2915, 0.5682, 0.8125], ["O", 0.4622, 0.7299, 0.9115], ["Ga", 0.1358, 0.666, 0.7715], ["O", 0.5889, 0.2895, 0.845], ["O", 0.002, 0.0168, 0.6291], ["O", 0.6374, 0.6564, 0.7647], ["O", 0.5035, 0.8901, 0.7408], ["O", 0.9087, 0.3624, 0.8915], ["O", 0.5172, 0.1365, 0.7646], ["O", 0.1726, 0.8377, 0.9635], ["O", 0.3331, 0.6159, 0.7279], ["O", 0.8061, 0.2367, 0.7348], ["O", 0.0022, 0.4831, 0.9657], ["O", 0.4539, 0.034, 0.8169], ["Y", 0.5438, 0.7017, 0.8709], ["Y", 0.5735, 0.1161, 0.7198], ["Ga", 0.6041, 0.4296, 0.8699], ["O", 0.2556, 0.3502, 0.816], ["Y", 0.8441, 0.1513, 0.8156], ["O", 0.034, 0.8797, 0.6811], ["Y", 0.5569, 0.4173, 0.7429], ["O", 0.2294, 0.5374, 0.8566], ["Ga", 0.9869, 0.6773, 0.6451], ["O", 0.3547, 0.1959, 0.9622], ["O", 0.1466, 0.3351, 0.6274], ["O", 0.7452, 0.6632, 0.6959], ["O", 0.4571, 0.4718, 0.8715], ["O", 0.7627, 0.799, 0.8875], ["O", 0.3191, 0.671, 0.627], ["O", 0.6934, 0.0719, 0.9087], ["Ga", 0.0489, 0.0354, 0.7046], ["Ga", 0.0915, 0.4933, 0.6599], ["O", 0.3855, 0.9267, 0.6908], ["O", 0.0311, 0.7236, 0.7944], ["Ga", 0.8406, 0.169, 0.8812], ["O", 0.0008, 0.9261, 0.7383], ["O", 0.505, 0.5004, 0.9618], ["O", 0.8362, 0.1677, 0.9649], ["O", 0.6742, 0.3431, 0.9647], ["Ga", 0.3291, 0.7824, 0.7189], ["O", 0.4908, 0.5156, 0.6311], ["Y", 0.5364, 0.1201, 0.8759], ["O", 0.4779, 0.9937, 0.6298], ["Y", 0.1636, 0.1805, 0.9383], ["O", 0.0733, 0.0065, 0.9077], ["O", 0.6988, 0.0881, 0.8526], ["O", 0.8385, 0.6542, 0.9636], ["Y", 0.2313, 0.2932, 0.8614], ["N", 0.5513, 0.7752, 0.6764], ["O", 0.1539, 0.826, 0.6273], ["Ga", 0.8686, 0.3793, 0.7635], ["O", 0.469, 0.4869, 0.7052], ["O", 0.7484, 0.5864, 0.8465], ["O", 0.9993, 0.5119, 0.627], ["O", 0.9897, 0.1958, 0.8566], ["O", 0.0041, 0.005, 0.9649], ["Ga", 0.3203, 0.2654, 0.7907], ["O", 0.1942, 0.0655, 0.7901], ["Ga", 0.4869, 0.9546, 0.7806], ["Y", 0.6073, 0.4616, 0.6678], ["O", 0.0539, 0.6346, 0.6783], ["O", 0.3046, 0.3489, 0.7564], ["O", 0.3291, 0.9453, 0.8941], ["O", 0.6644, 0.9681, 0.7904], ["Y", 0.3092, 0.8149, 0.9321], ["O", 0.1623, 0.7548, 0.7364], ["Ga", 0.8746, 0.7273, 0.8713], ["O", 0.1612, 0.3363, 0.9677], ["O", 0.5235, 0.6976, 0.8217], ["O", 0.9898, 0.1552, 0.7784], ["O", 0.8799, 0.0345, 0.6949], ["N", 0.8159, 0.6638, 0.6327], ["Ga", 0.1717, 0.194, 0.6443], ["O", 0.2543, 0.4976, 0.6724], ["O", 0.5232, 0.3625, 0.7913], ["O", 0.6711, 0.1065, 0.6774], ["O", 0.2048, 0.1691, 0.6834], ["O", 0.9077, 0.6689, 0.9063], ["O", 0.8556, 0.8525, 0.7993], ["Ga", 0.005, 0.9906, 0.7754], ["Y", 0.2141, 0.917, 0.8191], ["Ga", 0.5739, 0.2288, 0.806], ["O", 0.1717, 0.361, 0.9106], ["Ga", 0.1658, 0.4884, 0.9462], ["O", 0.0562, 0.829, 0.8555], ["Y", 0.8098, 0.8503, 0.6594], ["Ga", 0.1076, 0.4701, 0.8873], ["Y", 0.8576, 0.4753, 0.9286], ["Ga", 0.548, 0.9302, 0.6594], ["Ga", 0.4246, 0.6263, 0.6517]]}, "structure_after_r2scan": {"lattice_angstrom": [[9.228, 5.328, 0.0], [-9.228, 5.328, 0.0], [0.0, 0.0, 46.244]], "sites_fractional": [["Si", 0.9994, 0.4991, 0.5907], ["Si", 0.1625, 0.8318, 0.5912], ["Si", 0.9987, 0.0019, 0.5932], ["Si", 0.1615, 0.3327, 0.592], ["Si", 0.3304, 0.6669, 0.592], ["Si", 0.3318, 0.1678, 0.5951], ["Si", 0.4957, 0.5011, 0.5943], ["Si", 0.6661, 0.8383, 0.5912], ["Si", 0.4935, 0.9962, 0.593], ["Si", 0.667, 0.3323, 0.5942], ["Si", 0.8264, 0.6651, 0.5945], ["Si", 0.832, 0.1648, 0.5908], ["C", 0.165, 0.6667, 0.5782], ["C", 0.3304, 0.0004, 0.5796], ["C", 0.1659, 0.1674, 0.5793], ["C", 0.3308, 0.4994, 0.5794], ["C", 0.4972, 0.8336, 0.5786], ["C", 0.5008, 0.3354, 0.5813], ["C", 0.6623, 0.6667, 0.58], ["C", 0.8341, 0.0004, 0.5779], ["C", 0.6622, 0.1648, 0.5797], ["C", 0.8309, 0.4997, 0.5798], ["C", 0.9951, 0.8323, 0.5797], ["C", 0.9977, 0.3336, 0.5779], ["Si", 0.1666, 0.6666, 0.5377], ["Si", 0.3329, 0.0004, 0.5385], ["Si", 0.1666, 0.1665, 0.5385], ["Si", 0.3333, 0.4997, 0.5384], ["Si", 0.4994, 0.8335, 0.538], ["Si", 0.5003, 0.3338, 0.5392], ["Si", 0.6659, 0.6663, 0.5387], ["Si", 0.8341, 1.0, 0.5377], ["Si", 0.6653, 0.1663, 0.5385], ["Si", 0.8324, 0.4998, 0.5385], ["Si", 0.9986, 0.8331, 0.5385], ["Si", 0.9998, 0.3334, 0.5376], ["C", 0.1667, 0.5, 0.5247], ["C", 0.3333, 0.8333, 0.5247], ["C", 0.1667, 1.0, 0.5247], ["C", 0.3333, 0.3333, 0.5247], ["C", 0.5, 0.6667, 0.5247], ["C", 0.5, 0.1667, 0.5247], ["C", 0.6667, 0.5, 0.5247], ["C", 0.8333, 0.8333, 0.5247], ["C", 0.6667, 1.0, 0.5247], ["C", 0.8333, 0.3333, 0.5247], ["C", 0.0, 0.6667, 0.5247], ["C", 0.0, 0.1667, 0.5247], ["Si", 0.1667, 0.5, 0.4837], ["Si", 0.3333, 0.8333, 0.4837], ["Si", 0.1667, 1.0, 0.4837], ["Si", 0.3333, 0.3333, 0.4837], ["Si", 0.5, 0.6667, 0.4837], ["Si", 0.5, 0.1667, 0.4837], ["Si", 0.6667, 0.5, 0.4837], ["Si", 0.8333, 0.8333, 0.4837], ["Si", 0.6667, 1.0, 0.4837], ["Si", 0.8333, 0.3333, 0.4837], ["Si", 0.0, 0.6667, 0.4837], ["Si", 0.0, 0.1667, 0.4837], ["C", 0.1667, 0.6667, 0.4701], ["C", 0.3333, 0.0, 0.4701], ["C", 0.1667, 0.1667, 0.4701], ["C", 0.3333, 0.5, 0.4701], ["C", 0.5, 0.8333, 0.4701], ["C", 0.5, 0.3333, 0.4701], ["C", 0.6667, 0.6667, 0.4701], ["C", 0.8333, 0.0, 0.4701], ["C", 0.6667, 0.1667, 0.4701], ["C", 0.8333, 0.5, 0.4701], ["C", 0.0, 0.8333, 0.4701], ["C", 0.0, 0.3333, 0.4701], ["Si", 0.1667, 0.6667, 0.4292], ["Si", 0.3333, 0.0, 0.4292], ["Si", 0.1667, 0.1667, 0.4292], ["Si", 0.3333, 0.5, 0.4292], ["Si", 0.5, 0.8333, 0.4292], ["Si", 0.5, 0.3333, 0.4292], ["Si", 0.6667, 0.6667, 0.4292], ["Si", 0.8333, 0.0, 0.4292], ["Si", 0.6667, 0.1667, 0.4292], ["Si", 0.8333, 0.5, 0.4292], ["Si", 0.0, 0.8333, 0.4292], ["Si", 0.0, 0.3333, 0.4292], ["C", 1.0, 0.5, 0.4158], ["C", 0.1667, 0.8333, 0.4158], ["C", 0.0, 0.0, 0.4158], ["C", 0.1667, 0.3333, 0.4158], ["C", 0.3333, 0.6667, 0.4158], ["C", 0.3333, 0.1667, 0.4158], ["C", 0.5, 0.5, 0.4158], ["C", 0.6667, 0.8333, 0.4158], ["C", 0.5, 1.0, 0.4158], ["C", 0.6667, 0.3333, 0.4158], ["C", 0.8333, 0.6667, 0.4158], ["C", 0.8333, 0.1667, 0.4158], ["Si", 1.0, 0.5, 0.3748], ["Si", 0.1667, 0.8333, 0.3748], ["Si", 0.0, 0.0, 0.3748], ["Si", 0.1667, 0.3333, 0.3748], ["Si", 0.3333, 0.6667, 0.3748], ["Si", 0.3333, 0.1667, 0.3748], ["Si", 0.5, 0.5, 0.3748], ["Si", 0.6667, 0.8333, 0.3748], ["Si", 0.5, 1.0, 0.3748], ["Si", 0.6667, 0.3333, 0.3748], ["Si", 0.8333, 0.6667, 0.3748], ["Si", 0.8333, 0.1667, 0.3748], ["C", 0.1667, 0.6667, 0.3612], ["C", 0.3333, 0.0, 0.3612], ["C", 0.1667, 0.1667, 0.3612], ["C", 0.3333, 0.5, 0.3612], ["C", 0.5, 0.8333, 0.3612], ["C", 0.5, 0.3333, 0.3612], ["C", 0.6667, 0.6667, 0.3612], ["C", 0.8333, 0.0, 0.3612], ["C", 0.6667, 0.1667, 0.3612], ["C", 0.8333, 0.5, 0.3612], ["C", 0.0, 0.8333, 0.3612], ["C", 0.0, 0.3333, 0.3612], ["H", 0.1667, 0.6667, 0.338], ["H", 0.3333, 0.0, 0.338], ["H", 0.1667, 0.1667, 0.338], ["H", 0.3333, 0.5, 0.338], ["H", 0.5, 0.8333, 0.338], ["H", 0.5, 0.3333, 0.338], ["H", 0.6667, 0.6667, 0.338], ["H", 0.8333, 0.0, 0.338], ["H", 0.6667, 0.1667, 0.338], ["H", 0.8333, 0.5, 0.338], ["H", 0.0, 0.8333, 0.338], ["H", 0.0, 0.3333, 0.338], ["Si", 0.0012, 0.4972, 0.0012], ["Si", 0.1665, 0.8324, 0.9984], ["Si", 0.0004, 0.9989, 0.0002], ["Si", 0.1667, 0.3335, 0.0027], ["Si", 0.3327, 0.6639, 0.0006], ["Si", 0.3388, 0.1702, 0.9991], ["Si", 0.5017, 0.5004, 0.9998], ["Si", 0.6719, 0.8338, 0.9988], ["Si", 0.5011, 0.9977, 0.9987], ["Si", 0.6709, 0.3335, 0.0007], ["Si", 0.8356, 0.6629, 0.9988], ["Si", 0.8367, 0.1678, 0.0004], ["C", 0.1672, 0.6668, 0.0136], ["C", 0.3355, 0.0011, 0.0118], ["C", 0.1698, 0.1658, 0.0132], ["C", 0.3361, 0.4991, 0.0143], ["C", 0.5024, 0.8325, 0.0129], ["C", 0.5031, 0.3349, 0.0131], ["C", 0.6688, 0.6659, 0.0125], ["C", 0.835, 0.9998, 0.0136], ["C", 0.6669, 0.1649, 0.0132], ["C", 0.8356, 0.499, 0.0139], ["C", 0.0003, 0.8319, 0.0129], ["C", 0.0005, 0.332, 0.0151], ["Si", 0.1666, 0.667, 0.0543], ["Si", 0.3338, 0.0002, 0.0537], ["Si", 0.1673, 0.166, 0.0544], ["Si", 0.3343, 0.5001, 0.0548], ["Si", 0.5006, 0.8334, 0.054], ["Si", 0.5003, 0.3336, 0.0543], ["Si", 0.667, 0.6667, 0.0539], ["Si", 0.8331, 0.9995, 0.0543], ["Si", 0.6663, 0.1659, 0.0542], ["Si", 0.8339, 0.5001, 0.0545], ["Si", 0.9998, 0.8326, 0.0539], ["Si", 0.9995, 0.3328, 0.0551], ["C", 0.1667, 0.5, 0.0679], ["C", 0.3333, 0.8333, 0.0679], ["C", 0.1667, 1.0, 0.0679], ["C", 0.3333, 0.3333, 0.0679], ["C", 0.5, 0.6667, 0.0679], ["C", 0.5, 0.1667, 0.0679], ["C", 0.6667, 0.5, 0.0679], ["C", 0.8333, 0.8333, 0.0679], ["C", 0.6667, 1.0, 0.0679], ["C", 0.8333, 0.3333, 0.0679], ["C", 0.0, 0.6667, 0.0679], ["C", 0.0, 0.1667, 0.0679], ["Si", 0.1667, 0.5, 0.1089], ["Si", 0.3333, 0.8333, 0.1089], ["Si", 0.1667, 1.0, 0.1089], ["Si", 0.3333, 0.3333, 0.1089], ["Si", 0.5, 0.6667, 0.1089], ["Si", 0.5, 0.1667, 0.1089], ["Si", 0.6667, 0.5, 0.1089], ["Si", 0.8333, 0.8333, 0.1089], ["Si", 0.6667, 1.0, 0.1089], ["Si", 0.8333, 0.3333, 0.1089], ["Si", 0.0, 0.6667, 0.1089], ["Si", 0.0, 0.1667, 0.1089], ["C", 0.1667, 0.6667, 0.1225], ["C", 0.3333, 0.0, 0.1225], ["C", 0.1667, 0.1667, 0.1225], ["C", 0.3333, 0.5, 0.1225], ["C", 0.5, 0.8333, 0.1225], ["C", 0.5, 0.3333, 0.1225], ["C", 0.6667, 0.6667, 0.1225], ["C", 0.8333, 0.0, 0.1225], ["C", 0.6667, 0.1667, 0.1225], ["C", 0.8333, 0.5, 0.1225], ["C", 0.0, 0.8333, 0.1225], ["C", 0.0, 0.3333, 0.1225], ["Si", 0.1667, 0.6667, 0.1634], ["Si", 0.3333, 0.0, 0.1634], ["Si", 0.1667, 0.1667, 0.1634], ["Si", 0.3333, 0.5, 0.1634], ["Si", 0.5, 0.8333, 0.1634], ["Si", 0.5, 0.3333, 0.1634], ["Si", 0.6667, 0.6667, 0.1634], ["Si", 0.8333, 0.0, 0.1634], ["Si", 0.6667, 0.1667, 0.1634], ["Si", 0.8333, 0.5, 0.1634], ["Si", 0.0, 0.8333, 0.1634], ["Si", 0.0, 0.3333, 0.1634], ["C", 1.0, 0.5, 0.1768], ["C", 0.1667, 0.8333, 0.1768], ["C", 0.0, 0.0, 0.1768], ["C", 0.1667, 0.3333, 0.1768], ["C", 0.3333, 0.6667, 0.1768], ["C", 0.3333, 0.1667, 0.1768], ["C", 0.5, 0.5, 0.1768], ["C", 0.6667, 0.8333, 0.1768], ["C", 0.5, 1.0, 0.1768], ["C", 0.6667, 0.3333, 0.1768], ["C", 0.8333, 0.6667, 0.1768], ["C", 0.8333, 0.1667, 0.1768], ["Si", 1.0, 0.5, 0.2178], ["Si", 0.1667, 0.8333, 0.2178], ["Si", 0.0, 0.0, 0.2178], ["Si", 0.1667, 0.3333, 0.2178], ["Si", 0.3333, 0.6667, 0.2178], ["Si", 0.3333, 0.1667, 0.2178], ["Si", 0.5, 0.5, 0.2178], ["Si", 0.6667, 0.8333, 0.2178], ["Si", 0.5, 1.0, 0.2178], ["Si", 0.6667, 0.3333, 0.2178], ["Si", 0.8333, 0.6667, 0.2178], ["Si", 0.8333, 0.1667, 0.2178], ["C", 0.1667, 0.6667, 0.2314], ["C", 0.3333, 0.0, 0.2314], ["C", 0.1667, 0.1667, 0.2314], ["C", 0.3333, 0.5, 0.2314], ["C", 0.5, 0.8333, 0.2314], ["C", 0.5, 0.3333, 0.2314], ["C", 0.6667, 0.6667, 0.2314], ["C", 0.8333, 0.0, 0.2314], ["C", 0.6667, 0.1667, 0.2314], ["C", 0.8333, 0.5, 0.2314], ["C", 0.0, 0.8333, 0.2314], ["C", 0.0, 0.3333, 0.2314], ["H", 0.1667, 0.6667, 0.2546], ["H", 0.3333, 0.0, 0.2546], ["H", 0.1667, 0.1667, 0.2546], ["H", 0.3333, 0.5, 0.2546], ["H", 0.5, 0.8333, 0.2546], ["H", 0.5, 0.3333, 0.2546], ["H", 0.6667, 0.6667, 0.2546], ["H", 0.8333, 0.0, 0.2546], ["H", 0.6667, 0.1667, 0.2546], ["H", 0.8333, 0.5, 0.2546], ["H", 0.0, 0.8333, 0.2546], ["H", 0.0, 0.3333, 0.2546], ["O", 0.8346, 0.1606, 0.6254], ["Y", 0.9582, 0.7049, 0.7147], ["O", 0.9177, 0.3294, 0.6755], ["Ga", 0.2718, 0.4016, 0.7072], ["O", 0.128, 0.5916, 0.917], ["N", 0.6041, 0.3501, 0.908], ["Y", 0.5707, 0.6881, 0.7211], ["Ga", 0.5276, 0.3484, 0.9441], ["O", 0.6757, 0.3289, 0.6311], ["Ga", 0.7628, 0.2372, 0.6499], ["Y", 0.2794, 0.9759, 0.6594], ["N", 0.6783, 0.8363, 0.9603], ["Ga", 0.1786, 0.9714, 0.881], ["Ga", 0.1158, 0.3264, 0.7612], ["N", 0.3286, 0.6503, 0.9636], ["O", 0.7883, 0.4918, 0.7534], ["O", 0.2619, 0.1131, 0.8536], ["Ga", 0.6847, 0.0127, 0.9474], ["Y", 0.7771, 0.6087, 0.796], ["Ga", 0.9008, 0.204, 0.7049], ["N", 0.3259, 0.1668, 0.632], ["O", 0.2948, 0.7727, 0.7925], ["O", 0.5802, 0.2805, 0.6986], ["Ga", 0.5008, 0.6788, 0.9465], ["O", 0.7602, 0.285, 0.7988], ["Ga", 0.6474, 0.7998, 0.7928], ["O", 0.5057, 0.9891, 0.9624], ["N", 0.0588, 0.4548, 0.7773], ["O", 0.671, 0.8561, 0.6263], ["Y", 0.8754, 0.823, 0.9322], ["O", 0.0832, 0.2983, 0.7216], ["Y", 0.2857, 0.5705, 0.8129], ["O", 0.4622, 0.7333, 0.9113], ["Ga", 0.1185, 0.6539, 0.7724], ["O", 0.5836, 0.2808, 0.8492], ["O", 0.0019, 0.011, 0.6293], ["O", 0.6358, 0.662, 0.7664], ["O", 0.4914, 0.8658, 0.7418], ["O", 0.8996, 0.3549, 0.8921], ["O", 0.4883, 0.1247, 0.755], ["O", 0.17, 0.8344, 0.9634], ["O", 0.3312, 0.5866, 0.7267], ["O", 0.7943, 0.2205, 0.7345], ["O", 0.0009, 0.4826, 0.9659], ["O", 0.4404, 0.038, 0.8113], ["Y", 0.5475, 0.7072, 0.8707], ["Y", 0.5673, 0.0776, 0.7156], ["Ga", 0.6007, 0.4318, 0.871], ["O", 0.2559, 0.3543, 0.8146], ["Y", 0.8351, 0.1377, 0.8155], ["O", 0.0482, 0.8864, 0.6818], ["Y", 0.5357, 0.3475, 0.7409], ["O", 0.2149, 0.528, 0.8561], ["Ga", 0.9846, 0.665, 0.644], ["O", 0.3522, 0.1962, 0.9625], ["O", 0.1484, 0.3284, 0.6275], ["O", 0.7488, 0.6523, 0.6944], ["O", 0.4547, 0.4749, 0.8715], ["O", 0.7646, 0.7986, 0.8871], ["O", 0.326, 0.668, 0.6273], ["O", 0.6994, 0.0685, 0.9099], ["Ga", 0.0528, 0.0346, 0.7053], ["Ga", 0.0856, 0.4811, 0.6607], ["O", 0.3694, 0.8974, 0.6919], ["O", 0.0123, 0.7196, 0.7924], ["Ga", 0.8407, 0.1634, 0.881], ["O", 0.0013, 0.9222, 0.7387], ["O", 0.5029, 0.5011, 0.9623], ["O", 0.8357, 0.1672, 0.9652], ["O", 0.672, 0.3409, 0.9651], ["Ga", 0.3213, 0.7517, 0.7192], ["O", 0.4897, 0.5056, 0.6309], ["Y", 0.5506, 0.1283, 0.883], ["O", 0.4763, 0.983, 0.629], ["Y", 0.1617, 0.1786, 0.9379], ["O", 0.0734, 0.0018, 0.908], ["O", 0.6915, 0.0843, 0.8537], ["O", 0.8358, 0.6521, 0.9636], ["Y", 0.2274, 0.2963, 0.8603], ["N", 0.5522, 0.7593, 0.6763], ["O", 0.1522, 0.8174, 0.627], ["Ga", 0.8563, 0.3633, 0.7634], ["O", 0.4674, 0.4557, 0.7049], ["O", 0.7423, 0.5822, 0.846], ["O", 0.0012, 0.5049, 0.6268], ["O", 0.9855, 0.1893, 0.8562], ["O", 0.0026, 0.0041, 0.9647], ["Ga", 0.3144, 0.2578, 0.7909], ["O", 0.1823, 0.0601, 0.7905], ["Ga", 0.474, 0.9568, 0.7773], ["Y", 0.6068, 0.4465, 0.6669], ["O", 0.0465, 0.6246, 0.6778], ["O", 0.2941, 0.3251, 0.755], ["O", 0.3333, 0.9566, 0.8952], ["O", 0.6494, 0.9703, 0.7901], ["Y", 0.305, 0.8135, 0.932], ["O", 0.1516, 0.7241, 0.7356], ["Ga", 0.8739, 0.7225, 0.8705], ["O", 0.1609, 0.336, 0.9673], ["O", 0.517, 0.7022, 0.8224], ["O", 0.9816, 0.1518, 0.7783], ["O", 0.8808, 0.0266, 0.6951], ["N", 0.8179, 0.6599, 0.6321], ["Ga", 0.1708, 0.1863, 0.6449], ["O", 0.2486, 0.4859, 0.6732], ["O", 0.5179, 0.3487, 0.792], ["O", 0.6688, 0.0815, 0.6739], ["O", 0.2006, 0.1909, 0.6857], ["O", 0.9016, 0.663, 0.906], ["O", 0.8458, 0.8594, 0.8007], ["Ga", 0.9951, 0.9862, 0.7755], ["Y", 0.2027, 0.9102, 0.8178], ["Ga", 0.574, 0.2311, 0.8113], ["O", 0.1654, 0.355, 0.9097], ["Ga", 0.164, 0.4885, 0.9466], ["O", 0.0591, 0.8209, 0.8563], ["Y", 0.8136, 0.8407, 0.6603], ["Ga", 0.0986, 0.4642, 0.8875], ["Y", 0.8548, 0.4746, 0.9296], ["Ga", 0.5634, 0.9092, 0.6536], ["Ga", 0.4177, 0.6085, 0.6527]]}, "definitions": "The barrier for holes is the channel's valence edge less the insulator's, and that for electrons is the insulator's conduction edge less the channel's. By our own rule, the glass's valence edge passes over one filled level for every 20 anions, which in oxides usually puts it 0.2 to 0.7 eV under the highest, and with nitrogen can put it further. Its conduction edge passes over up to as many empty levels that are spread over fewer than ten atoms.", "run_times": ["r²SCAN and HSE06 on the channel's crystal (8 atoms): 8 s on 16 vCPUs (Intel Xeon).", "melt, quench and vibrations of the glass with PET-MAD, 6 runs (114 atoms): 1,025 to 2,283 s each on 4 vCPUs (AMD EPYC, Intel Xeon).", "r²SCAN relaxation of the glass in the DFT code, 6 runs (114 atoms): 193 to 865 s each on 16 vCPUs (AMD EPYC, Intel Xeon).", "levels of the glass in the DFT code, once with HSE06 and twice with dielectric-dependent PBE0, 6 runs (114 atoms): 347 to 786 s each on 16 vCPUs (AMD EPYC).", "melt and quench of the insulator on the channel with PET-MAD, 10 runs (289 atoms): 1,306 to 3,503 s each on 16 vCPUs (AMD EPYC).", "r²SCAN relaxation of the stack in the DFT code, 10 runs (385 atoms): 258 to 488 s each on 16 vCPUs (AMD EPYC, Intel Xeon)."]}